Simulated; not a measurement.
{"formula": "PbCl3", "space_group": "Pmmn", "property": "orbital make-up of the electronic states", "method": {"name": "r²SCAN+rVV10, with Löwdin's projections of the states", "program": "our DFT code", "known_error": "In our tests on 61 crystals, our DFT code and VASP agreed within 0.05 eV on a centre and 1 point on a share nine times in ten, but another choice of orbitals often changes a share by 10 to 60% of itself, and typically moves a centre by 0.1 eV, or by 0.3 for an early metal's d and 0.7 for a metal's p."}, "notes": ["Our DFT code projects the states on free atoms' orbitals, made orthogonal by Löwdin's method, and our own script averages over energy, so counts and shares are approximate.", "A shell's centre is the mean energy of the middle 80% of its filled states, over all its element's atoms, and its marks are the means around their 10% and 90% points. Its count includes its share of the bonds, so a formally empty shell has one too.", "Energies are from the Fermi level, and states are counted down to −17 eV. A shell may have gaps between its marks, so its centre is a mean and needn't be a level. Weight in a distant band can pull a mark far out, and the centre too.", "Densities of states are of both spins, and are converged to about 5%, except beside narrow peaks and in dips. Those at the Fermi level are averaged over about 0.1 eV, so beside a steep edge they take in its tail.", "The rest of the states lies in shells that aren't named, such as most elements' outer s, or in no orbital, as between the atoms.", "These states are calculated without spin–orbit coupling, which would split Pb 6p."], "caution": "The crystal's structure or ground state is in some doubt; see the notes after the results.", "values": {"filled_shells": {"Pb 6s": {"electrons_per_atom": 2.0, "centre_eV": -6.73, "lower_mark_eV": -8.2, "upper_mark_eV": -1.5}, "Pb 6p": {"electrons_per_atom": 1.2, "centre_eV": null, "lower_mark_eV": null, "upper_mark_eV": -2.6}, "Cl 3p": {"electrons_per_atom": 5.3, "centre_eV": -2.75, "lower_mark_eV": -4.8, "upper_mark_eV": -1.4}}, "states_at_the_fermi_level_per_eV_per_atom": 0.11, "mean_states_per_eV_per_atom_in_ranges_from_the_fermi_level": {"−1.5 to 0 eV": 0.37, "−0.3 to 0 eV": 0.11, "0 to 0.3 eV": 0.12, "0 to 1.5 eV": 0.17}, "shares_at_the_fermi_level_percent": {"Cl 3p": 96, "Pb 6p": 1, "the rest": 3}, "states_at_the_fermi_level_per_eV_per_atom_of_its_element": {"Pb 6s": 0.002, "Pb 6p": 0.004, "Cl 3p": 0.14}}, "structure": {"origin_choice": 2, "cell": {"a": 4.38, "b": 5.304, "c": 9.266}, "sites": [["Pb", "2a", 0.25, 0.25, 0.1795], ["Cl", "2b", 0.25, 0.75, 0.039], ["Cl", "4e", 0.25, 0.0044, 0.6561]], "relaxed_in": "r²SCAN+rVV10", "starting_structure": "a calculated one from the Alexandria database"}, "ground_state": {"method": "r²SCAN+rVV10", "program": "our DFT code", "energy_above_hull_meV_per_atom": 108, "magnetic_order": "none"}, "notes_on_the_results": {"notes": ["Part of Pb 6p lies far down, among the s bands, which pull its lower mark down to −15.4 eV, and can pull its centre too, which comes out at −5.59 eV, so neither is given as a value.", "Within 1.5 eV of the Fermi level the density of states, per eV and atom and averaged over about 0.1 eV, is highest (1.38) at −1.40 eV. Within 1.5 eV of the Fermi level it is lowest (0.004) at the upper end of that range.", "The remaining notes are on the crystal's structure and ground state.", "In our runs, under 1% of the halogen-rich crystals that began from a measured structure were metals without moments. So the real crystal may distort, split its valences or take moments, and have a gap, though HSE06 seldom opened one in such a metal's own structure."]}, "run_times": {"this_property": ["Our DFT code, r²SCAN+rVV10 single point with density of states (8 atoms, 224 k-points, 1,365-point k-mesh for the density of states): 8 s on 16 vCPUs (AMD EPYC)."]}}